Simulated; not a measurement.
{"formula": "TiSb(PO4)3", "space_group": "R3c", "property": "Pockels effect", "method": {"name": "r²SCAN perturbation theory for χ⁽²⁾, the Raman tensors, the Born charges and the vibrations at Γ, in a clamped cell at 0 K and at low optical frequency", "program": "The DFT code, with our own scripts for combining those by Veithen, Gonze and Ghosez's formula", "known_error": "In our tests of χ⁽²⁾, from which the electrons' part follows, on 17 crystals with gaps over 1.5 eV in r²SCAN, a main entry was typically 15% from the one measured with infrared light and at worst 3 times it, in NaNO₂, and small entries were far rougher."}, "notes": ["The electrons' response keeps r²SCAN's own gap, which is about 3.4 eV on its k-mesh, though a mesh can miss the band edges. The electrons' part of r doesn't rest on the vibrations, and is given for its own best directions.", "The values leave out spin–orbit coupling.", "The remaining notes are on the crystal's structure and ground state.", "In a wide-gap oxide of Ti, V, Nb, Ta, Mo or W, the gap in r²SCAN is typically 0 to 15% below the measured edge of absorption, by our tests."], "structure": {"cell": {"a": 8.542, "c": 21.921}, "sites": [["Ti", "6a", 0, 0, 0.0019], ["Sb", "6a", 0, 0, 0.2169], ["P", "18b", 0.0498, 0.3804, 0.277], ["O", "18b", 0.0246, 0.1951, 0.555], ["O", "18b", 0.0323, 0.1926, 0.2715], ["O", "18b", 0.1679, 0.4568, 0.3351], ["O", "18b", 0.1623, 0.4682, 0.6204]], "relaxed_in": "r²SCAN", "starting_structure": "a calculated one from the Materials Project"}, "values": {"largest_r_pm_per_V": null, "largest_n3r_pm_per_V": null, "largest_n3r_over_the_permittivity_along_the_field_pm_per_V": null, "largest_electrons_part_pm_per_V": 1.23, "refractive_indices_for_light_polarised": {"across c": 1.769, "along c": 1.735}}, "ground_state": {"method": "r²SCAN", "program": "dft", "energy_above_hull_meV_per_atom": 0, "magnetic_order": "none"}, "notes_on_the_results": {"notes": ["No r is given. A vibration at Γ is imaginary, at 76i cm⁻¹, so in r²SCAN the crystal would distort, unless zero-point motion or heat holds it. The ions' response is given only at a minimum. That vibration's kinetic energy is 98% O. Moving the atoms along the vibration at 76i cm⁻¹ would lower the space group to R3."]}, "run_times": {"this_property": ["r²SCAN DFPT Raman tensors and χ⁽²⁾ with their ground state (34 atoms, 2×2×2 k-mesh, 3×3×3 k-mesh for the density and further k-points of its own for the field's response): 2.0 min on 16 vCPUs (AMD EPYC).", "r²SCAN DFPT Γ-point phonons, permittivity and Born charges with their ground state (34 atoms, 3×3×3 k-mesh, further k-points of its own for the field's response): 1.8 min on 16 vCPUs (AMD EPYC).", "Together these used 62 vCPU-minutes."]}}